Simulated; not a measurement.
{"formula": "CsK2Cu2F7", "space_group": "I4/mmm", "property": "Bader charges", "method": {"name": "r²SCAN+U (U = 3 eV on Cu), with Bader's analysis of the density", "program": "our DFT code", "known_error": "In our tests on over 100 crystals, our DFT code's and VASP's mean charges of an element differed by 0.01 e in the median, and by about 0.3 e at most, in perchlorates, where our DFT code's match a calculation with all the electrons."}, "notes": ["A Bader charge is not an oxidation state: in a salt it's usually smaller, and in an alloy it also counts how the atoms share the space.", "Our own script averages the atoms' charges, and gives any maximum of the density on a bond between two like atoms of a non-metal or metalloid to those atoms.", "The remaining notes are on the crystal's structure and ground state.", "In our tests on five chlorides and bromides, the gap in r²SCAN with a U was up to 1.5 eV too narrow. We have tested no fluoride, whose gap may be several eV too narrow.", "r²SCAN+U can choose the wrong magnetic order, or give one to a crystal that really has none."], "caution": "The crystal's structure or ground state is in some doubt; see the notes after the results.", "values": {"mean_charges_e": {"Cs": 0.91, "K": 0.9, "Cu": 1.44, "F": -0.8}, "mean_basin_volumes_Å3": {"Cs": 26.9, "K": 19.3, "Cu": 8.9, "F": 14.0}}, "structure": {"cell": {"a": 4.236, "c": 20.488}, "sites": [["Cs", "2a", 0, 0, 0], ["K", "4e", 0, 0, 0.1828], ["Cu", "4e", 0, 0, 0.4018], ["F", "2b", 0, 0, 0.5], ["F", "4e", 0, 0, 0.3102], ["F", "8g", 0, 0.5, 0.1015]], "relaxed_in": "r²SCAN+U (U = 3 eV on Cu)", "starting_structure": "a calculated one from the Alexandria database"}, "ground_state": {"method": "r²SCAN+U", "program": "our DFT code", "energy_above_hull_meV_per_atom": 51, "magnetic_order": "antiferromagnetic"}, "notes_on_the_results": {"notes": ["The remaining notes are on the crystal's structure and ground state.", "In rougher runs, whose k-points may differ, another magnetic order lies only 2.8 meV per Cu above the one that is given, and has a gap in r²SCAN+U that is about 0.4 eV narrower."]}, "run_times": {"this_property": ["Our DFT code, r²SCAN+U single point with Bader charges (24 atoms, 100 k-points, spin-polarised): 37 s on 16 vCPUs (Intel Xeon)."]}}